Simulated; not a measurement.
{"property": "XPS core-level shifts at a defect", "host": "α-quartz SiO₂", "formula": "SiO2", "space_group": "P3_221", "defect": "C on a site of Si next to Mg on a site of Si", "symbol": "C_Si–Mg_Si(-2)", "charge": -2, "series": ["Core-level shifts of C in α-quartz SiO₂", "Core-level shifts of Mg in α-quartz SiO₂", "Core-level shifts of the host's atoms around a guest on a site of Si next to Mg on a site of Si in α-quartz SiO₂"], "method": "Every value is calculated by DFT, and not measured, in the plane-wave PAW program VASP 6.6.1. The cell has 144 sites, on a lattice from r²SCAN in our DFT code, with one mean-value k-point, a cutoff of 410 eV and the PAW files C, Mg_GW, O and Si_GW. The start is the lowest state of this charge in an earlier search of many sites, shapes and spins, in r²SCAN and HSE06. Its relaxation is in the meta-GGA r²SCAN, as a closed shell. That state's bonds, charges and core levels are used to choose at most three atoms, within 5.5 Å of the defect. On that structure, r²SCAN, the screened hybrid HSE06 and the GGA PBEsol give each one's binding energy as the difference of two total energies (ΔSCF), without and with a whole core hole. Its electron leaves the cell, the valence electrons relax, and the atoms and the other core electrons are held. The hole has no spin, and there is no spin–orbit coupling. Such an energy holds a constant of the PAW file, so only its shift is given, from a reference in the same supercell. Our own code aligns each cell with the perfect one by its far atoms' core levels, and takes out the potential of a charged defect's images, as Kumagai and Oba's point charges (Phys. Rev. B 89, 195205) in the crystal's calculated static permittivity. Bader charges are from critic2, with the smooth valence density summed in the whole density's basins, so they can differ from all-electron ones. The warm-ups start from neutral atoms' density, which in a charged cell draws a harmless warning from VASP's mixer (BRMIX).", "definitions": "A positive shift is to a higher binding energy. It's that between two peaks of one sample, with one Fermi level, in the limit of few defects. A defect that moves the Fermi level also moves all the peaks together, which isn't counted. A charged defect's own potential is counted, with no screening by free carriers or by a nearby defect of the other sign. The initial-state part is from the Kohn–Sham core level in the ground state, and the screening part is the rest, which is negative where the electrons screen the hole better than at the reference. The final state is the one that an SCF with a closed shell reached, and there are no satellites, widths or intensities. Few atoms lie beside a dilute defect, so a shift doesn't show that its peak could be seen. A small v is a vacancy.", "lab_check": "This method missed its lab check, whose mark was a mean miss of 25%. On 36 shifts of a host's atom with one or two known bonds changed, r²SCAN's mean miss was 0.63 eV, or 56% of the measured shifts' mean size (59% in HSE06 and 52% in PBEsol). Of the 34 that were measured at 0.3 eV or more, it gave 33 the right sign and 1 almost no shift, but it gave the smaller shift of Si–H in silicon the wrong sign. All are lines of O, C, Si, Ge or As, so no metal's line was checked, and none was measured at a lone defect in a bulk crystal. They are of the same bond at a surface, at an interface or in a film, where its strain, screening and charge differ. Our shift was too large in 13 of the 14 where our defect was charged (mostly O–H), and too small in 15 of the 22 where it was neutral. On 6 shifts between two forms of a guest, mostly in heavily doped or implanted samples, r²SCAN's mean miss was 2.55 eV (89%), with every sign right. Most of that miss is from two shifts in SiO₂ between forms of opposite charge, which it made about 2.5 times too large.", "known_error": "In our tests in r²SCAN, a cell about twice as large moved 35 shifts at 16 charged defects by a mean 0.02 eV (1.5% of their mean size) and at most 0.08, and 12 shifts at 6 neutral ones by a mean 0.04 eV (6%) and at most 0.15, at a deep defect in silicon. A cutoff of 600 eV with harder PAW files for the light elements moved 20 shifts by a mean 0.01 eV (0.7%). Like atoms' core levels in the perfect cells differ by up to 0.04 eV, and mostly by under 0.01, so a shift of under 0.1 eV means little. Searching 61 defects again, with three times the random moves, found a lower state at 7 of their 183 stable charges (4%).", "notes": ["In our test on one pair of gas molecules, the frozen core of this PAW file for Mg made the Mg 2p shift 13% larger than all-electron ΔSCF's in PySCF."], "lines": [{"line": "C 1s", "atom": "C1", "which": "the defect's own C", "neighbours_in_r²SCAN": "4 O at 1.28 to 1.46 Å", "Bader_charge_in_r²SCAN_e": 2.25, "against": "the line of C_Si(0) in the same crystal", "shift_eV": {"r²SCAN": -2.87, "HSE06": -2.86, "PBEsol": -2.84}, "agreement_between_methods": "The three methods agree on the sign. They span 0.03 eV, or 1% of their mean size.", "parts_in_r²SCAN_eV": {"initial_state": -2.88, "screening": 0.01}, "alignment_and_images_included_in_r²SCAN_eV": -1.46, "reference_sites_in_r²SCAN": [{"neighbours": "4 O at 1.39 to 1.40 Å", "Bader_charge_e": 2.32}]}, {"line": "Mg 2p", "atom": "Mg2", "which": "the defect's own Mg", "neighbours_in_r²SCAN": "4 O at 1.89 to 1.93 Å", "Bader_charge_in_r²SCAN_e": 1.67, "against": "the line of Mg_Si(-2) in the same crystal", "shift_eV": {"r²SCAN": 0.51, "HSE06": 0.51, "PBEsol": 0.5}, "agreement_between_methods": "The three methods agree on the sign. They span 0.01 eV, or 2% of their mean size.", "parts_in_r²SCAN_eV": {"initial_state": 0.47, "screening": 0.04}, "alignment_and_images_included_in_r²SCAN_eV": -0.01, "reference_sites_in_r²SCAN": [{"neighbours": "4 O at 1.89 to 1.90 Å", "Bader_charge_e": 1.66}]}, {"line": "O 1s", "atom": "O3", "which": "the O whose bonds the defect changes most, or one of several such, which is on or near a site of its own, 1.3 Å from the nearest part of the defect", "neighbours_in_r²SCAN": "1 C at 1.28 Å and 1 Mg at 1.93 Å", "Bader_charge_in_r²SCAN_e": -1.36, "against": "the line of O in the perfect crystal", "shift_eV": {"r²SCAN": -3.12, "HSE06": -3.18, "PBEsol": -3.06}, "agreement_between_methods": "The three methods agree on the sign. They span 0.12 eV, or 4% of their mean size.", "parts_in_r²SCAN_eV": {"initial_state": -3.07, "screening": -0.05}, "alignment_and_images_included_in_r²SCAN_eV": -1.52, "reference_sites_in_r²SCAN": [{"neighbours": "2 Si at 1.61 to 1.62 Å", "Bader_charge_e": -1.62}]}], "structure_in_r²SCAN": {"shape": "One C lies on a 4-fold site of Si, with 4 O at 1.28 to 1.46 Å. One Mg lies on a 4-fold site of Si, with 4 O at 1.89 to 1.93 Å. Those two atoms are 3.00 Å apart.", "largest_force_eV_per_Å": 0.02, "triplet_above_the_closed_shell_at_this_structure_and_k_point_eV": 5.81, "nearest_and_most_shifted_atoms": {"columns": "atom, x, y and z (Å from the defect's middle), Bader charge (e), and initial-state shift (eV; C 1s, Mg 2p, O 1s and Si 2p) from its own site in the perfect crystal, or for one of the defect's own atoms from its reference", "rows": ["C1 -0.460 1.135 0.865 +2.25 -2.88", "Mg2 0.460 -1.134 -0.865 +1.67 +0.47", "O3 -0.569 0.320 -0.113 -1.36 -3.07", "O4 0.881 1.348 1.338 -1.39 -1.61", "O5 -0.953 2.456 0.528 -1.38 -1.44", "O6 -1.180 0.716 2.060 -1.38 -1.55", "O7 1.618 -1.753 0.495 -1.58 -3.99", "O8 -0.652 -2.520 -1.544 -1.58 -3.89", "O9 1.542 -0.645 -2.352 -1.58 -3.99", "Si10 -1.726 2.940 -0.825 +3.22 -1.21", "Si11 -2.697 0.866 2.579 +3.22 -1.32", "Si12 1.869 0.845 2.515 +3.23 -1.32", "Si13 -0.470 -3.486 -2.754 +3.20 -2.41", "Si14 2.087 0.725 -2.836 +3.21 -2.58", "Si15 2.141 -3.160 0.890 +3.21 -2.51", "O16 -3.717 1.307 1.402 -1.62 -1.19", "O17 2.154 1.874 -1.665 -1.62 -1.84"]}, "references": {"C_Si(0)": "One C lies on a 4-fold site of Si, with 4 O at 1.39 to 1.40 Å.", "Mg_Si(-2)": "One Mg lies on a 4-fold site of Si, with 4 O at 1.89 to 1.90 Å."}, "primitive_cell_Å": ["4.9192 0.0000 0.0000", "-2.4596 4.2602 0.0000", "0.0000 0.0000 5.4160"], "supercell_matrix": [[-2, 1, 0], [-2, -3, 0], [2, 1, 2]], "nearest_image_Å": 13}, "run_times": ["r²SCAN relaxation in VASP, with core levels and a triplet's single point, 3 runs (144 atoms): 675 to 1,152 s each on 16 vCPUs (AMD EPYC).", "r²SCAN relaxation of the perfect cell in VASP, with core levels and Bader charges (144 atoms): 271 s on 16 vCPUs (Intel Xeon).", "r²SCAN single point in VASP, and its Bader charges in critic2, 4 runs (144 atoms): 145 to 341 s each on 16 vCPUs (AMD EPYC, Intel Xeon).", "r²SCAN single points without a core hole and with each, in VASP, from a semilocal warm-up, 4 runs (144 atoms): 248 to 2,654 s each on 16 vCPUs (AMD EPYC, Intel Xeon).", "HSE06 single point without a core hole, in VASP, from a semilocal warm-up, 4 runs (144 atoms): 511 to 944 s each on 16 vCPUs (AMD EPYC).", "HSE06 single point with a core hole, in VASP, from a semilocal warm-up, 6 runs (144 atoms): 548 to 1,044 s each on 16 vCPUs (AMD EPYC).", "PBEsol single points without a core hole and with each, in VASP, from a semilocal warm-up, 4 runs (144 atoms): 157 to 451 s each on 16 vCPUs (AMD EPYC, Intel Xeon).", "PBEsol single point without a core hole, in VASP, from a semilocal warm-up (144 atoms): 74 s on 16 vCPUs (Intel Xeon)."]}